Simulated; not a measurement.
{"formula": "CsSnI3", "space_group": "Pnma", "property": "the gap in a hybrid whose share of exact exchange follows the crystal's screening", "method": {"name": "a dielectric-dependent hybrid, starting from the crystal as relaxed in r²SCAN+rVV10", "program": "dft", "run_in": "DD-r²SCANH with spin–orbit coupling", "in_general": "DD-r²SCANH is r²SCAN with a share 1/ε∞ of exact exchange at every range. Elements beyond Ni bring spin–orbit coupling, except beside some lanthanides. Zero-point motion, narrowing wide gaps by up to 1 eV, is omitted. Allowing for both, over 39 solids (Riemelmoser et al., 2026, Nat. Commun. 17, 8323) its mean error was 0.1 eV for gaps under 4.5 eV and 0.4 above. HSE06 rivals it only below 2 eV. The DFT code gives the permittivity and the levels, and our own scripts find the band edges among them.", "caveats": ["This hybrid has no fitted number, but its authors chose r²SCAN as its base by agreement with measured band gaps, and this crystal may have been among those compared.", "Two forms have this group. This is the yellow one, and the black perovskite is calculated apart."]}, "values": {"band_gap_by_DD-r²SCANH_in_eV": 3.13, "excess_of_the_least_direct_gap_over_the_band_gap_by_DD-r²SCANH_in_eV": 0.06, "electronic_permittivity_by_r²SCAN": 4.86}, "structure": {"cell": {"a": 10.393, "b": 4.711, "c": 17.707}, "sites": [["Cs", "4c", 0.0856, 0.25, 0.1694], ["Sn", "4c", 0.3442, 0.25, 0.9383], ["I", "4c", 0.204, 0.25, 0.791], ["I", "4c", 0.3349, 0.25, 0.4993], ["I", "4c", 0.4678, 0.25, 0.1183]], "relaxed_in": "r²SCAN+rVV10", "starting_structure": "a measured one from the Crystallography Open Database"}, "notes_on_the_results": {"notes": ["The DFT code calculated the crystal as relaxed in r²SCAN+rVV10, with no atom moved, in the dielectric-dependent hybrid DD-r²SCANH, which here is r²SCAN with 20.6% exact exchange at every range.", "That share is the inverse of the electronic permittivity, which by perturbation theory in r²SCAN is 4.86, the mean of the principal values 4.57, 4.59 and 5.41.", "Band gap in DD-r²SCANH, with spin–orbit coupling: 3.13 eV, indirect, from a point near k = (0, 0.17, 0) to a point near k = (0.42, 0, 0). The least direct gap is 3.19 eV, at a point near k = (0.34, 0, 0). Without the coupling the band gap is 3.30 eV. The change that the coupling makes was found on a coarser k-mesh. Here k is in the reciprocal axes of the conventional cell."]}, "run_times": {"this_calculation": ["r²SCAN DFPT permittivity and Born charges with their ground state (20 atoms, 20 k-points, further k-points of its own for the field's response): 2.2 min on 16 vCPUs (Intel Xeon).", "r²SCAN-based global hybrid single point with band energies, 2 runs (20 atoms, bands at 10 k-points): 2.9 min (6 k-points) and 5.0 min (10 k-points) on 32 vCPUs (AMD EPYC).", "r²SCAN+SOC single point with band energies (20 atoms, 8 k-points, with a search for the band edges over many further k-points): 2.0 min on 16 vCPUs (Intel Xeon).", "r²SCAN-based global hybrid+SOC single point with band energies (20 atoms, 6 k-points, bands at 4 k-points): 22 min on 32 vCPUs (AMD EPYC).", "Together these used 17 vCPU-hours."]}}